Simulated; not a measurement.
{"property": "capture of carriers at a defect's level", "host": "β-Si₃N₄", "formula": "Si3N4", "space_group": "P6_3/m", "defect": "C on a site of N next to an interstitial O", "symbol": "C_N–O_i", "level": "(0/-1)", "lies_on": "site 2 of N's 2 kinds (3 Si at a mean 1.74 Å in the crystal)", "series": ["Capture at the levels of C_N–O_i in β-Si₃N₄", "Capture at the (0/-1) level of C_N in β-Si₃N₄, alone and with a neighbouring defect", "Capture at the (0/-1) level of O_i in β-Si₃N₄, alone and with a neighbouring defect"], "method": "Every value is calculated by DFT, and not measured, in our plane-wave PAW DFT code. Each is under its method's name: the screened hybrid HSE06; DD-r²SCAN, which is r²SCAN with a share of 1/ε∞ = 0.248 of unscreened exact exchange; the middle-range hybrid HISS; or plain r²SCAN, whose gap is too narrow. The cell has 168 sites, on r²SCAN's lattice, with one mean-value k-point and smooth cutoffs centred on 510 eV (HSE06 and HISS) and 540 eV (DD-r²SCAN and r²SCAN). Each charge's start came from a search of many sites, shapes and spins in r²SCAN and HSE06, on an earlier build. HSE06 relaxed those starts. To find two states that a downhill path joins, one charge's structure is then given the other charge and relaxed. Each method relaxed both states at those spins, and followed each along the line through the minima, with closed shells kept unpolarised. Lower electronic states were searched for at both minima's structures, and not at the other points. The points take a looser SCF tolerance than the default, which moved a test's energy by under 0.2 meV. Where the carrier leaves its orbital on the defect, the difference of the two curves is extended as a straight line. Levels have Kumagai and Oba's correction (Phys. Rev. B 89, 195205), and count from that method's own band edges. The ions beyond the cell are added, as a second vibration that a point charge displaces, to the relaxation energies, Huang–Rhys factors, light, barriers and cross-sections. Cross-sections follow Alkauskas, Yan and Van de Walle (Phys. Rev. B 90, 075202), on each method's anharmonic curves. All take HSE06's electron–phonon coupling with the bands within 26 meV of the edge, uncorrected for the cell's charge, and a point charge's Sommerfeld factor at HSE06's harmonic mean mass. That analysis is by our own code. There is no spin–orbit coupling, dispersion term, vibrational entropy or narrowing of the gap by vibrations.", "lab_check": {"result": "This kind missed most of the marks that were set before it was compared with measurements. Only its levels passed. The figures are HSE06's, mostly for Si, Ge and GaN, and no gate oxide or silicon nitride was checked.", "levels": "Passed in HSE06 and DD-r²SCAN, and missed in the other two. 55 of 57 were found, and missed by 0.13 eV on average (10% of the gap), and by up to 0.67. DD-r²SCAN's missed by 0.13, HISS's by 0.18 and r²SCAN's by 0.28. Differences within a host missed by 0.14 eV, which is 90% of their mean size, though those over 0.2 eV had the right sign in 93% of pairs. The only three in oxides (Ga₂O₃ and ZnO) were all about 0.4 eV too shallow (34 to 71% of their depth). HSE06's gaps of GaN and AlN are 8% too narrow, and the other hybrids' 5 to 16% too wide. Oxides' gaps may be further off.", "relaxation_energies": "Missed. 20 were too large by 0.17 eV on average (53% of the measured mean), as an offset and not a factor, and the other hybrids' were larger still. In GaN about 0.07 eV of that comes from how the measured ones are defined. Changes within a host were good to 28%, and those over 0.1 eV had the right sign in 96% of pairs. Ten phonon energies were 37% too low, largely as they leave out the ions beyond the cell.", "light": "Missed. All 16 energies were too low, by 0.45 eV on average (17%; DD-r²SCAN's missed by 12% and HISS's by 11%) and by up to 1.3 in ZnO, though changes over 0.2 eV within a host all had the right sign. Ten widths in GaN were within 11% on average, but their order was unreliable.", "cross_sections": "Missed badly. 30 of 44 got a value. The 16 that release under three times their relaxation energy were off by a median factor of 10, and by up to 10⁵. The other 14 were off by a median factor of about 6,000, and by up to 10¹⁰ or more, nearly all too low, as were all 7 at attractive centres.", "barriers": "Missed. The cross-sections' own had a value for only 11, which missed by 0.02 eV on average, or as much as their size. Of the 16 classical barriers on the curves, 8 were under 0.1 eV, and the rest were 0.12 to 2.3 eV. So a high barrier or a small cross-section here doesn't show that the real capture is slow."}, "known_error": "A random sample, of 69 levels of 25 defects, was repeated in HSE06 in a cell about twice as large, at one k-point. In gaps over 2 eV the levels moved by 0.3% of the gap on average, the relaxation energies by 1.5% of their mean and the barriers by 5% of theirs. In narrower gaps those were 1.3%, 7% and 27%, the last mostly in a few cases. Cross-sections typically moved under twofold, but at worst by over 10⁵ (in Ge). By the later, fuller set of those repeats, about one in nine distances between the minima, and one in seven Huang–Rhys factors, moved by 10% or more. Searching 26 crossings in all coordinates changed their barriers by about 20% of their mean, and lowered 5 by over 0.1 eV. In a small cell, VASP's HSE06 repeated 172 sums of the two relaxation energies to 0.3% of their mean in the wider gaps, and to 0.5% in the narrower. In one more it ended in another electronic state, and was 55% higher. A barrier that rests on an extended curve is rough. Searching 61 defects again, with three times the random moves, found a lower state at 7 of their 183 stable charges (4%).", "definitions": "Q is the mass-weighted distance along the straight line from the higher charge's minimum (x = 0) to the lower's (x = 1). A charge's relaxation energy is its energy at the other's structure above its own minimum. Its phonon energy is from the cell's curvature along Q about that minimum, and its Huang–Rhys factor counts the phonons in its relaxation. A barrier on the curves is the least classical energy at which the two states meet, with the carrier at its band's edge. Tunnelling or a crossing off the line can make a real activation energy far lower, and a repulsive centre's field adds to it. Marcus's is (released − λ)²/4λ, for the mean relaxation energy λ, where the two are within twofold. A capture is inverted if it releases more than the final charge's relaxation energy. Light's energies are vertical ones, between the level and that band's edge. They're given where they lie in the gap and both charges keep the carrier on the defect, and don't show that it glows. A width is at half height, for a Gaussian. It takes one vibration along the line for all those in the cell, and so is narrower than they would give wherever soft and stiff ones both take part. A cross-section is for direct capture by many phonons alone, into one final structure, and is the coefficient over √(3kT/m), with the density-of-states mass. It leaves out capture through excited or hydrogen-like states, other vibrations, Auger capture and light, so a real one can be far larger. The carrier is taken to be in its band, though many oxides trap holes by themselves. A host's atom between the sites, with an empty site beside it, has sometimes just swung aside by about 1 Å, with its bonds whole. A small v is a vacancy.", "band_gap_eV": {"HSE06": 5.77, "DD-r²SCAN": 6.95, "HISS": 6.62, "r²SCAN": 4.99}, "level_above_valence_band_eV": {"HSE06": 1.42, "DD-r²SCAN": 2.05, "HISS": 1.93, "r²SCAN": 0.84}, "distance_between_the_minima_u½Å": {"HSE06": 2.8, "DD-r²SCAN": 2.88, "HISS": 2.86, "r²SCAN": 2.75}, "longest_move_of_an_atom_Å": {"HSE06": 0.35, "DD-r²SCAN": 0.36, "HISS": 0.36, "r²SCAN": 0.34}, "part_of_each_relaxation_energy_from_ions_beyond_the_cell_eV": 0.21, "states": [{"charge": 0, "net_spin_μB": 1, "structure_in_HSE06": "One O lies between the sites, with 1 C at 1.36 Å, 4 Si at 2.39 to 2.54 Å and 6 N at 2.60 to 2.95 Å. One C lies 0.34 Å from a 3-fold site of N, with 1 O at 1.36 Å and 3 Si at 1.85 to 1.89 Å. Those two atoms are 1.36 Å apart.", "relaxation_is_a_rough_one_from_an_extended_curve_in": "r²SCAN", "relaxation_energy_eV": {"HSE06": 1.19, "DD-r²SCAN": 1.36, "HISS": 1.42, "r²SCAN": 0.89}, "phonon_energy_meV": {"HSE06": 38, "DD-r²SCAN": 40, "HISS": 41, "r²SCAN": 37}, "Huang_Rhys_factor": {"HSE06": 27.0, "DD-r²SCAN": 30.0, "HISS": 31.0, "r²SCAN": 20.0}}, {"charge": -1, "net_spin_μB": 0, "structure_in_HSE06": "One O lies between the sites, with 1 C at 1.46 Å and 1 Si at 1.85 Å. One C lies 0.38 Å from a 3-fold site of N, with 1 O at 1.46 Å and 3 Si at 1.85 Å. Those two atoms are 1.46 Å apart.", "relaxation_energy_eV": {"HSE06": 1.08, "DD-r²SCAN": 1.08, "HISS": 1.1, "r²SCAN": 1.0}, "phonon_energy_meV": {"HSE06": 51, "DD-r²SCAN": 52, "HISS": 52, "r²SCAN": 48}, "Huang_Rhys_factor": {"HSE06": 19.0, "DD-r²SCAN": 18.0, "HISS": 19.0, "r²SCAN": 18.0}}], "electron_capture": {"reaction": "C_N–O_i(0) + e⁻ → C_N–O_i(-1)", "centre": "neutral", "energy_released_eV": {"HSE06": 4.35, "DD-r²SCAN": 4.91, "HISS": 4.7, "r²SCAN": 4.15}, "barrier_on_the_curves_eV": {"HSE06": "over 2.5", "DD-r²SCAN": "over 2.5", "HISS": "over 2.5", "r²SCAN": "over 2.5"}, "Marcus's_barrier_eV": {"HSE06": 2.28, "DD-r²SCAN": "over 2.5", "HISS": 2.35, "r²SCAN": "over 2.5"}, "emitted_light_eV": {"HSE06": 3.27, "DD-r²SCAN": 3.83, "HISS": 3.6, "r²SCAN": 3.15}, "its_width_at_0_K_eV": {"HSE06": 0.47, "DD-r²SCAN": 0.47, "HISS": 0.47, "r²SCAN": 0.47}, "absorbed_light_that_frees_the_carrier_eV": {"HSE06": 5.54, "DD-r²SCAN": 6.26, "HISS": 6.12}, "doubts_on_the_cross_section": "In HSE06 the capture releases over three times its relaxation energy, where one vibration gives far too little, and other routes usually take over. The coupling along the line is very weak, as it is where symmetry forbids it, so other vibrations, or a band just past the edge, may carry the capture.", "direct_multiphonon_cross_section_at_300_K_cm²": {"HSE06": "under 1e-24", "DD-r²SCAN": "under 1e-24", "HISS": "under 1e-24", "r²SCAN": "under 1e-24"}, "in_HSE06": {"coupling_eV_per_u½Å": 0.0004, "coupling_taken_at": "C_N–O_i(-1)", "Sommerfeld_factor_at_300_K": 1.0}}, "hole_capture": {"reaction": "C_N–O_i(-1) + h⁺ → C_N–O_i(0)", "centre": "attractive", "energy_released_eV": {"HSE06": 1.42, "DD-r²SCAN": 2.05, "HISS": 1.93, "r²SCAN": 0.84}, "barrier_rests_on_an_extended_curve_in": "HSE06, DD-r²SCAN, HISS and r²SCAN", "barrier_on_the_curves_eV": {"HSE06": 0.02, "HISS": 0.08, "r²SCAN": 0.0}, "Marcus's_barrier_eV": {"HSE06": 0.02, "DD-r²SCAN": 0.14, "HISS": 0.09, "r²SCAN": 0.0}, "emitted_light_eV": {"HSE06": 0.23, "DD-r²SCAN": 0.69, "HISS": 0.5}, "its_width_at_0_K_eV": {"DD-r²SCAN": 0.54}, "absorbed_light_that_frees_the_carrier_eV": {"HSE06": 2.5, "DD-r²SCAN": 3.12, "HISS": 3.02, "r²SCAN": 1.84}, "doubts_on_the_cross_section": "The coupling along the line is very weak, as it is where symmetry forbids it, so other vibrations, or a band just past the edge, may carry the capture. An attractive centre often captures much faster through its hydrogen-like states.", "direct_multiphonon_cross_section_at_300_K_cm²": {"HSE06": 7.5e-17, "DD-r²SCAN": 4.7e-18, "HISS": 2.1e-17, "r²SCAN": 1.5e-16}, "its_range_among_the_hybrids_in_decades": 1.2, "in_HSE06": {"coupling_eV_per_u½Å": 0.0006, "coupling_taken_at": "C_N–O_i(0)", "Sommerfeld_factor_at_300_K": 21.0, "coefficient_at_300_K_cm³_per_s": 8.7e-10, "cross_section_cm²": {"150 K": 1.5e-16, "450 K": 5.1e-17}, "its_activation_energy_near_300_K_eV": -0.02}}, "agreement_between_methods": {"the_level_lies": {"in the gap's lower half": "HSE06, DD-r²SCAN, HISS and r²SCAN"}, "the_lower_barrier_on_the_curves_is": {"the hole's": "HSE06, DD-r²SCAN, HISS and r²SCAN"}, "the_electron's_capture_is": {"inverted": "HSE06, DD-r²SCAN, HISS and r²SCAN"}, "the_hole's_capture_is": {"inverted": "HSE06, DD-r²SCAN and HISS", "not inverted": "r²SCAN"}, "range_of_λ_among_the_hybrids_as_percent_of_its_mean": 10}, "atoms_in_HSE06": {"orbital_that_takes_the_carrier": "By Löwdin's projections at x = 0.5 and one k-point, which can make like atoms differ, it has 64% on O1 (mostly p), 11% on C1 (mostly p), 5% on Si2 (mostly p) and 5% on Si3 (mostly p), and 1% on the half of the atoms that is furthest from the defect.", "bonds_and_near_distances_that_change_most_Å_from_0_to_-1": ["Si4–O1 2.539 → 1.854", "Si4–N3 1.741 → 1.957", "O1–C1 1.362 → 1.458", "Si2–C1 1.889 → 1.847", "Si3–C1 1.889 → 1.848", "Si5–N4 1.735 → 1.770"], "columns": "atom | place at x = 0, in Å from the defect's middle | move to x = 1, in Å | moments at x = 0 and 1, in μB | Bader charges likewise", "nearest_atoms": ["O1 | 0.68 0.00 0.00 | 0.11 0.33 0.00 | 0.62 0.00 | -0.85 -1.24", "C1 | -0.68 0.00 0.00 | 0.03 0.12 0.00 | 0.13 0.00 | -1.41 -1.75", "Si1 | -0.85 -1.84 0.00 | 0.06 0.12 0.00 | 0.01 0.00 | 3.12 3.11", "Si2 | -1.04 1.06 -1.52 | -0.03 -0.02 -0.02 | 0.06 0.00 | 3.11 3.11", "Si3 | -1.04 1.06 1.52 | -0.03 -0.02 0.02 | 0.06 0.00 | 3.11 3.11", "Si4 | 1.15 2.49 0.00 | -0.07 -0.34 0.00 | 0.00 0.00 | 3.19 3.19", "N1 | 0.33 2.10 -1.49 | -0.08 0.05 -0.07 | 0.01 0.00 | -2.38 -2.38", "N2 | 0.33 2.10 1.49 | -0.08 0.05 0.07 | 0.01 0.00 | -2.38 -2.38", "N3 | 1.37 4.22 0.00 | -0.02 -0.12 0.00 | 0.00 0.00 | -2.39 -2.34", "Si5 | 2.96 4.88 0.00 | -0.06 -0.08 0.00 | 0.00 0.00 | 3.19 3.18", "N4 | 2.80 6.61 0.00 | -0.02 -0.04 0.00 | 0.00 0.00 | -2.39 -2.39"]}, "curves_in_HSE06": {"columns": "x | Q in u½Å | the cell's energy in eV above its own minimum, of C_N–O_i(0) | of C_N–O_i(-1). Brackets mark a point that the curve leaves out, as one charge's electrons are changing their state there or before it, and a dash one that wasn't obtained.", "points": ["-1.16 | -3.24 | 2.627 | 4.556", "-0.89 | -2.48 | 1.425 | 3.174", "-0.61 | -1.71 | 0.629 | 2.167", "-0.35 | -0.97 | 0.184 | 1.475", "0.00 | 0.00 | 0.000 | 0.876", "0.25 | 0.70 | 0.077 | 0.569", "0.50 | 1.40 | 0.279 | 0.313", "0.75 | 2.10 | 0.580 | 0.103", "1.00 | 2.80 | 0.981 | 0.000", "1.32 | 3.68 | (1.421) | 0.351", "1.40 | 3.90 | – | 0.624", "1.54 | 4.31 | – | 1.467", "1.66 | 4.65 | – | 2.689"]}, "host_crystal": {"primitive_cell_Å": ["0.0000 0.0000 -2.9061", "3.8027 -6.5865 0.0000", "-7.6055 0.0000 0.0000"], "supercell_matrix": [[0, 2, 1], [0, 1, -1], [-4, -1, 0]], "nearest_image_Å": 13.2, "means_over_directions_in_r²SCAN": {"optical_permittivity": 4.02, "static_permittivity": 7.75, "mean_longitudinal_optical_phonon_meV": 130}, "masses_of_one_band_and_valley_in_HSE06": {"electron": {"density_of_states": 0.71, "harmonic_mean": 0.47}, "hole": {"density_of_states": 1.0, "harmonic_mean": 0.96}}}, "run_times": ["HSE06 relaxation and search for lower electronic states in our DFT code, 3 runs (169 atoms): 18 to 28 s each on one H100.", "HSE06 in our DFT code: both charges' relaxations, the points of both curves, and the searches for lower electronic states (169 atoms): 129 s on one H100.", "HSE06 relaxation of the perfect supercell, and band edges in the primitive cell, in our DFT code (168 atoms): 12 s on one H200.", "HSE06 electron–phonon couplings with the band edges in our DFT code (169 atoms): 122 s on one H100.", "DD-r²SCAN in our DFT code: both charges' relaxations, the points of both curves, and the searches for lower electronic states (169 atoms): 206 s on one H100.", "DD-r²SCAN relaxation of the perfect supercell, and band edges in the primitive cell, in our DFT code (168 atoms): 16 s on one H200.", "HISS in our DFT code: both charges' relaxations, the points of both curves, and the searches for lower electronic states (169 atoms): 201 s on one H100.", "HISS relaxation of the perfect supercell, and band edges in the primitive cell, in our DFT code (168 atoms): 27 s on one H200.", "r²SCAN in our DFT code: both charges' relaxations, the points of both curves, and the searches for lower electronic states (169 atoms): 614 s on 32 vCPUs (AMD EPYC 9755).", "r²SCAN relaxation of the perfect supercell, and band edges in the primitive cell, in our DFT code (168 atoms): 9 s on 32 vCPUs (AMD EPYC)."]}